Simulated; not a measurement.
{"formula": "Ba4Ca3Mg", "space_group": "P4/mmm", "property": "Bader charges", "method": {"name": "r²SCAN, with Bader's analysis of the density", "program": "our DFT code", "known_error": "In our tests on over 100 crystals, our DFT code's and VASP's mean charges of an element differed by 0.01 e in the median, and by about 0.3 e at most, in perchlorates, where our DFT code's match a calculation with all the electrons."}, "notes": ["Sites are numbered by element in the order of the structure's list, and are given only where an element's atoms differ by 0.05 e or more.", "A Bader charge is not an oxidation state: in a salt it's usually smaller, and in an alloy it also counts how the atoms share the space.", "Our own script averages the atoms' charges, and gives any maximum of the density on a bond between two like atoms of a non-metal or metalloid to those atoms.", "Electrons between the atoms, as in an electride, count as an atom's unless the density has a maximum there."], "structure": {"cell": {"a": 4.39, "c": 21.377}, "sites": [["Ba", "2g", 0, 0, 0.1323], ["Ba", "2g", 0, 0, 0.4012], ["Ca", "1c", 0.5, 0.5, 0], ["Ca", "2h", 0.5, 0.5, 0.2656], ["Mg", "1d", 0.5, 0.5, 0.5]], "relaxed_in": "r²SCAN", "starting_structure": "a calculated one from the Alexandria database"}, "values": {"mean_charges_e": {"Ba": 0.71, "Ca": -0.55, "Mg": -1.18}, "charges_of_unlike_sites_e": {"Ba1": 0.62, "Ba2": 0.79, "Ca1": -0.59, "Ca2": -0.53}, "mean_basin_volumes_Å3": {"Ba": 43.3, "Ca": 62.5, "Mg": 51.5}}, "ground_state": {"method": "r²SCAN", "program": "our DFT code", "energy_above_hull_meV_per_atom": 40, "magnetic_order": "none"}, "run_times": {"this_property": ["Our DFT code, r²SCAN single point with Bader charges (8 atoms, 256 k-points): 28 s on 4 vCPUs (AMD EPYC)."]}}